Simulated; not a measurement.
{"series": "Ir through sheets with one chalcogen vacancy in the upper face", "what_changes": "the sheet", "about": "These values are gathered from the members' own records, and the series may have further members that aren't given here. A pair of members is compared in the methods that have both. The methods disagree on it if two put it in opposite orders, each by more than any stated margin, and it's otherwise too close to tell if one is within that margin. Signs are counted likewise. A percentage is null where the mean size is within the margin. Agreement between methods doesn't show that they're right.", "quantities": [{"quantity": "the barrier for one neutral atom to pass through, from where it lands on the upper face (0 where it falls into the opening; a low one can hide a deep trap, as it leaves out the energy to get away), in eV"}, {"quantity": "the atom's binding energy in the deepest minimum that was found at the opening with the sheet's atoms in their places, from the free atom (positive where it binds), in eV", "methods_and_checks": ["Plane-wave PAW DFT in our DFT code, on a neutral, free-standing sheet. r²SCAN+rVV10 (in TaS₂ and NbS₂, rev-vdW-DF2) relaxed the minima and paths, which the learned potential PET-MAD-S 1.6 proposed, and the other functionals are single points at its structures. The barriers are unchecked, as we found no measured one for a metal's passage through a known opening. Against related measurements, mostly on supported sheets or bulk crystals, r²SCAN+rVV10 missed two of our marks. Taking a top under the free atom's energy plus 0.3 eV as passable, it gave 4 of 5 reported outcomes (3 of them inferred with DFT's help), but not the only one that was blocked, Au at bilayer silica. For K on graphene it gave a binding 46% (0.46 eV) stronger, and a height just over 7% lower, than those on graphite, against marks of 25% and 7%. It met our marks on 6 bond lengths in graphene's holes (1.2% off on average; 4 are EXAFS fits of N-doped carbon powders) and on adatoms' sites and magnetism (5 of 6 right, but not Co's site). The search can miss a lower path or minimum. A second one, with other random starts and twice the effort, moved 5 of 58 random cases' barriers by over 0.1 eV: one down by 0.4 eV (53%), and four up by 8 to 14%. Another learned potential led DFT to a barrier over 0.1 eV lower in 2 of 27 (by 4 to 5%), and to such a deeper minimum in 1 of 28 (by 7% of its binding). Cells about twice as large moved 10 barriers by 0.05 eV on average (1.5% of their mean, but 45% of the smallest), and their binding energies by up to 7%, though the cases that depend most on the k-mesh weren't among them. In 4 cases VASP, on the same structures, differed by up to 0.02 eV in the barrier (at most 8%) and up to 0.13 eV in the binding energy (29% of that one)."], "members": [{"member": "monolayer 1H-MoSe₂", "r²SCAN+rVV10": 5.73, "HSE06+rVV10": 5.65, "rev-vdW-DF2": 5.94, "RPBE": 4.68}, {"member": "monolayer 1H-MoS₂", "r²SCAN+rVV10": 5.43, "HSE06+rVV10": 5.42, "rev-vdW-DF2": 5.62, "RPBE": 4.39}, {"member": "monolayer 1H-MoTe₂", "r²SCAN+rVV10": 6.66, "HSE06+rVV10": 6.57, "rev-vdW-DF2": 6.83, "RPBE": 5.61}, {"member": "monolayer 1H-NbS₂", "rev-vdW-DF2": 6.56, "r²SCAN+rVV10": 6.39, "RPBE": 5.36}, {"member": "monolayer 1H-TaS₂", "rev-vdW-DF2": 6.93, "r²SCAN+rVV10": 6.66, "RPBE": 5.73}, {"member": "monolayer 1H-WSe₂", "r²SCAN+rVV10": 5.9, "HSE06+rVV10": 5.8, "rev-vdW-DF2": 6.07, "RPBE": 4.81}, {"member": "monolayer 1H-WS₂", "r²SCAN+rVV10": 5.54, "HSE06+rVV10": 5.52, "rev-vdW-DF2": 5.7, "RPBE": 4.47}, {"member": "monolayer 1T-HfSe₂", "note": "The finer k-mesh moved r²SCAN+rVV10's barrier from 1.89 to 1.57 eV, so it probably depends on the cell's size too. On that mesh the guest leaves a band partly filled, which at this coverage costs an energy that a lone atom wouldn't pay.", "r²SCAN+rVV10": 7.31, "HSE06+rVV10": 6.9, "rev-vdW-DF2": 7.49, "RPBE": 6.33}, {"member": "monolayer 1T-HfS₂", "r²SCAN+rVV10": 6.64, "HSE06+rVV10": 6.49, "rev-vdW-DF2": 6.59, "RPBE": 5.5}, {"member": "monolayer 1T-PtSe₂", "note": "The finer k-mesh moved r²SCAN+rVV10's barrier from 3.06 to 3.31 eV, so it probably depends on the cell's size too.", "r²SCAN+rVV10": 5.72, "HSE06+rVV10": 5.59, "rev-vdW-DF2": 5.6, "RPBE": 4.43}, {"member": "monolayer 1T-PtS₂", "r²SCAN+rVV10": 5.49, "HSE06+rVV10": 5.41, "rev-vdW-DF2": 5.37, "RPBE": 4.18}, {"member": "monolayer 1T-SnS₂", "r²SCAN+rVV10": 7.4, "HSE06+rVV10": 7.31, "rev-vdW-DF2": 7.53, "RPBE": 6.37}, {"member": "monolayer 1T-TiS₂", "r²SCAN+rVV10": 5.96, "HSE06+rVV10": 5.5, "rev-vdW-DF2": 6.27, "RPBE": 5.12}, {"member": "monolayer 1T-ZrS₂", "r²SCAN+rVV10": 6.63, "HSE06+rVV10": 6.63, "rev-vdW-DF2": 6.76, "RPBE": 5.66}, {"member": "monolayer GaS", "r²SCAN+rVV10": 7.74, "HSE06+rVV10": 7.66, "rev-vdW-DF2": 7.61, "RPBE": 6.71}, {"member": "monolayer GaSe", "r²SCAN+rVV10": 7.87, "HSE06+rVV10": 7.77, "rev-vdW-DF2": 7.75, "RPBE": 6.85}, {"member": "monolayer InSe", "r²SCAN+rVV10": 7.22, "HSE06+rVV10": 7.1, "rev-vdW-DF2": 7.13, "RPBE": 6.22}], "agreement": {"margin": 0.1, "all methods": {"on_each_member's_sign": {"agree": 17, "disagree": 0}, "on_each_pair's_order": {"agree": 114, "too_close_to_tell": 19}}, "rev-vdW-DF2 against r²SCAN+rVV10": {"on_each_member's_sign": {"agree": 17, "disagree": 0}, "on_each_pair's_order": {"agree": 119, "disagree": 0, "too_close_to_tell": 17}, "mean_difference": 0.0859, "mean_absolute_difference_as_percent_of_the_mean_size": 2.5, "mean_absolute_difference_in_changes_between_members_as_percent_of_their_mean_size": 18.1}, "RPBE against r²SCAN+rVV10": {"on_each_member's_sign": {"agree": 17, "disagree": 0}, "on_each_pair's_order": {"agree": 121, "disagree": 0, "too_close_to_tell": 15}, "mean_difference": -1.05, "mean_absolute_difference_as_percent_of_the_mean_size": 16.2, "mean_absolute_difference_in_changes_between_members_as_percent_of_their_mean_size": 12.9}, "HSE06+rVV10 against r²SCAN+rVV10": {"on_each_member's_sign": {"agree": 15, "disagree": 0}, "on_each_pair's_order": {"agree": 89, "disagree": 1, "too_close_to_tell": 15}, "mean_difference": -0.128, "mean_absolute_difference_as_percent_of_the_mean_size": 2.0, "mean_absolute_difference_in_changes_between_members_as_percent_of_their_mean_size": 12.5}}}]}